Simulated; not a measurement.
{"formula": "SrTe", "space_group": "Fm-3m", "property": "Raman spectrum", "method": {"name": "harmonic modes at Γ, from force constants by displacements in r²SCAN+rVV10, and Born charges by perturbation theory in r²SCAN", "program": "The DFT code, with our own scripts for the modes and their symmetries", "known_error": "In our tests on 40 insulators, half of 110 measured Raman lines were met within 1.4%, and nine in ten within 7%."}, "notes": ["The values leave out spin–orbit coupling.", "The remaining notes are on the crystal's structure and ground state.", "The gap in r²SCAN+rVV10 is typically 20 to 30% too narrow, by our tests.", "With spin–orbit coupling a gap in r²SCAN+rVV10 is usually too narrow, so it needn't be nearer the real one than the gap without."], "values": {"lines_allowed_by_symmetry": 0, "strongest_line_cm-1": null, "strongest_line_percent_of_area": null, "strongest_line_efficiency_1e-9_per_cm_per_sr": 0, "total_efficiency_1e-9_per_cm_per_sr": 0, "lines": [], "optical_modes_by_where_symmetry_allows_them": {"infrared": "T1u"}, "mean_electronic_permittivity": 5.37}, "structure": {"cell": {"a": 6.666}, "sites": [["Sr", "4a", 0, 0, 0], ["Te", "4b", 0.5, 0.5, 0.5]], "relaxed_in": "r²SCAN+rVV10", "starting_structure": "a calculated one from the Materials Project"}, "ground_state": {"method": "r²SCAN+rVV10", "program": "dft", "energy_above_hull_meV_per_atom": 0, "magnetic_order": "none"}, "notes_on_the_results": {"notes": ["There is no first-order Raman line. Weaker scattering by pairs of phonons isn't calculated.", "A separate calculation of its harmonic spectrum, by frozen waves, found no imaginary mode at its own wavevectors."]}, "run_times": {"this_property": ["r²SCAN+rVV10 finite-difference Γ-point phonons with their ground state (2 atoms, 6×6×6 k-mesh): 14 s on 4 vCPUs (Intel Xeon Platinum 8259CL).", "r²SCAN DFPT permittivity and Born charges with their ground state (2 atoms, 6×6×6 k-mesh, further k-points of its own for the field's response): 11 s on 4 vCPUs (AMD EPYC).", "Together these used 1.7 vCPU-minutes."]}}